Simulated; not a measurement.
{"property": "adsorption energy beyond DFT", "adsorbate": "H2O", "adsorbate_name": "water", "adsorbate_formula": "H2O", "surface": "bare C54-TiSi₂(001)", "series": ["Adsorption of the hydrides of C, N, O and F on bare C54-TiSi₂(001), changing the element", "Adsorption of the hydrides of group 16 on bare C54-TiSi₂(001), changing the element", "Adsorption of water and the alcohols, ROH, on bare C54-TiSi₂(001), changing the group R", "Adsorption of OHx on bare C54-TiSi₂(001), changing the number of H", "Adsorption of oxidants on bare C54-TiSi₂(001), changing the oxidant", "Adsorption of H2O on bare silicides and aluminides, changing the compound"], "definition": "The energy of the slab with one adsorbate, less those of the relaxed clean slab and the free adsorbate, so that a negative one means binding. It has no zero-point, thermal or spin–orbit term.", "slab": "The slab was cut from the bulk crystal, with 4 atomic layers. The lowest 2 are held at the bulk's places. Its cell has 32 Ti and 64 Si, and one adsorbate on one side, which is 0.64 per nm².", "structures": "A value beyond DFT is from single points on r²SCAN+rVV10's lattice and structures, and not at its own minimum. The structure with the adsorbate is the lowest found in which it stays whole, from poses that learned potentials proposed. Its O is bonded to 1 Ti of the surface.", "methods": {"RPA": "Exact exchange and the RPA's correlation on PBEsol's orbitals, with PAW, cutoffs of 570 eV for the orbitals and 200 eV for the response, and the DFT code's own corrections for that cutoff and for the mesh. It takes the whole slab, without spin, in a cell 22 Å high, with a shifted 2×2 mesh, and the free adsorbate in a box. The slab has Fermi–Dirac smearing of 0.1 eV.", "the functionals": "Plane-wave PAW DFT, with a dipole correction and Gaussian smearing of 0.2 eV, extrapolated to none. r²SCAN+rVV10 relaxed the slabs at a cutoff of 570 eV with a shifted 2×2 mesh, and their energies are single points with a Γ-centred 3×3 mesh. rev-vdW-DF2, vdW-DF2, optB88-vdW and RPBE each relaxed the lowest structure and its references again, with no search of its own (so a looser form may be lower in it) and with the slab scaled to its own lattice, at 510 eV (570 for vdW-DF2 and optB88-vdW). The free adsorbate is in a box, at Γ with 0.01 eV of smearing. The DFT code's cutoffs are the middle of a smooth edge, and its single points have its search for lower electronic states. The slab's runs have no spin."}, "known_errors": {"beyond DFT": "This sort of face and adsorbate is unchecked against measurements. In tests of convergence alone, a finer mesh or a higher response cutoff moved the RPA by 0.01 eV (1%) on average.", "the functionals": "This sort of face wasn't checked against measurements. On others r²SCAN+rVV10 mostly bound small adsorbates too strongly, with mean errors of 23% for atoms, radicals and CO on bare metals, 31% for other molecules there and 41% on bare conducting compounds. Against the RPA on its own structures, on Cu, Ru, Mo and TiN, r²SCAN+rVV10 bound molecules more strongly by 0.42 eV on average (44%, in 38 cases), and atoms and radicals by 0.45 eV (12%, in 17). rev-vdW-DF2 did so by 21% and 13%. In 70 random cases, two searches that were at least as thorough as this one differed by over 0.05 eV in five (by up to 1.2 eV, or about 50%), and in a sixth only one of them found a minimum with the molecule whole. So a lower structure is missed in a few per cent or more. In 25 cases, 1.3 to 2 times the area moved the energy by 0.02 eV on average (1%), and 0.19 at most. On ten metallic faces two more held layers moved CO's and O's energies by 0.06 eV on average (2%), and by 0.13 at most."}, "notes": ["This four-layer slab takes a slight (2×1) distortion, which is calculated and not a measured one.", "The energies here count from a higher, metastable form."], "adsorption_energy_eV": {"RPA": -0.82, "r²SCAN+rVV10": -1.03, "rev-vdW-DF2": -0.93, "optB88-vdW": -0.97, "RPBE": -0.56}, "agreement": "All the methods agree on the sign.", "structure": {"about": "In Å, from the slab's nearest atom, with z along the outward normal.", "cell_ang": [[12.547, 0.0, 0.0], [-1.763, 12.492, 0.0], [0.0, 0.0, 23.0]], "adsorbate": ["O -0.10 0.12 2.20", "H -0.56 0.95 2.41", "H 0.82 0.26 2.46"], "nearest_atoms_of_the_slab": ["Ti 0.00 0.00 0.00", "Si -0.88 2.72 0.00", "Si 1.93 1.94 -0.03", "Si 2.77 -0.43 -0.02", "Si -2.73 0.69 -0.11", "Si 0.84 -2.46 -0.10", "Si -1.68 -2.37 -0.11", "Ti -3.60 3.12 -0.10", "Si -0.42 1.30 -2.16", "Si 0.51 -1.30 -2.21"]}, "run_times": ["the RPA on PBEsol's orbitals, in the DFT code, 2 runs (96 to 99 atoms): 405 to 430 s each on one H200.", "the RPA on PBEsol's orbitals, for the free adsorbate, in the DFT code (3 atoms): 14 s on one H200."]}